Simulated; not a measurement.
{"property": "capture of carriers at a defect's level", "host": "monoclinic HfO₂", "formula": "HfO2", "space_group": "P2_1/c", "defect": "Si on a site of Hf next to Ta on a site of Hf", "symbol": "Si_Hf–Ta_Hf", "level": "(0/-1)", "series": ["Capture at the levels of Si_Hf–Ta_Hf in monoclinic HfO₂", "Capture at the (0/-1) level of Si_Hf in monoclinic HfO₂, alone and with a neighbouring defect", "Capture at the (0/-1) level of Ta_Hf in monoclinic HfO₂, alone and with a neighbouring defect"], "method": "Every value is calculated by DFT, and not measured, in our plane-wave PAW DFT code. Each is under its method's name: the screened hybrid HSE06; DD-r²SCAN, which is r²SCAN with a share of 1/ε∞ = 0.22 of unscreened exact exchange; the middle-range hybrid HISS; or plain r²SCAN, whose gap is too narrow. The cell has 144 sites, on r²SCAN's lattice, with one mean-value k-point and smooth cutoffs centred on 510 eV (HSE06 and HISS) and 540 eV (DD-r²SCAN and r²SCAN). Each charge's start came from a search of many sites, shapes and spins in r²SCAN and HSE06, on an earlier build. HSE06 relaxed those starts. To find two states that a downhill path joins, one charge's structure is then given the other charge and relaxed. Each method relaxed both states at those spins, and followed each along the line through the minima, with closed shells kept unpolarised. Lower electronic states were searched for at both minima's structures, and not at the other points. The points take a looser SCF tolerance than the default, which moved a test's energy by under 0.2 meV. Where the carrier leaves its orbital on the defect, the difference of the two curves is extended as a straight line. Levels have Kumagai and Oba's correction (Phys. Rev. B 89, 195205), and count from that method's own band edges. The ions beyond the cell are added, as a second vibration that a point charge displaces, to the relaxation energies, Huang–Rhys factors, light, barriers and cross-sections. Cross-sections follow Alkauskas, Yan and Van de Walle (Phys. Rev. B 90, 075202), on each method's anharmonic curves. All take HSE06's electron–phonon coupling with the bands within 26 meV of the edge, uncorrected for the cell's charge, and a point charge's Sommerfeld factor at HSE06's harmonic mean mass. That analysis is by our own code. There is no spin–orbit coupling, dispersion term, vibrational entropy or narrowing of the gap by vibrations.", "lab_check": {"result": "This kind missed most of the marks that were set before it was compared with measurements. Only its levels passed. The figures are HSE06's, mostly for Si, Ge and GaN, and no gate oxide or silicon nitride was checked.", "levels": "Passed in HSE06 and DD-r²SCAN, and missed in the other two. 55 of 57 were found, and missed by 0.13 eV on average (10% of the gap), and by up to 0.67. DD-r²SCAN's missed by 0.13, HISS's by 0.18 and r²SCAN's by 0.28. Differences within a host missed by 0.14 eV, which is 90% of their mean size, though those over 0.2 eV had the right sign in 93% of pairs. The only three in oxides (Ga₂O₃ and ZnO) were all about 0.4 eV too shallow (34 to 71% of their depth). HSE06's gaps of GaN and AlN are 8% too narrow, and the other hybrids' 5 to 16% too wide. Oxides' gaps may be further off.", "relaxation_energies": "Missed. 20 were too large by 0.17 eV on average (53% of the measured mean), as an offset and not a factor, and the other hybrids' were larger still. In GaN about 0.07 eV of that comes from how the measured ones are defined. Changes within a host were good to 28%, and those over 0.1 eV had the right sign in 96% of pairs. Ten phonon energies were 37% too low, largely as they leave out the ions beyond the cell.", "light": "Missed. All 16 energies were too low, by 0.45 eV on average (17%; DD-r²SCAN's missed by 12% and HISS's by 11%) and by up to 1.3 in ZnO, though changes over 0.2 eV within a host all had the right sign. Ten widths in GaN were within 11% on average, but their order was unreliable.", "cross_sections": "Missed badly. 30 of 44 got a value. The 16 that release under three times their relaxation energy were off by a median factor of 10, and by up to 10⁵. The other 14 were off by a median factor of about 6,000, and by up to 10¹⁰ or more, nearly all too low, as were all 7 at attractive centres.", "barriers": "Missed. The cross-sections' own had a value for only 11, which missed by 0.02 eV on average, or as much as their size. Of the 16 classical barriers on the curves, 8 were under 0.1 eV, and the rest were 0.12 to 2.3 eV. So a high barrier or a small cross-section here doesn't show that the real capture is slow."}, "known_error": "A random sample, of 69 levels of 25 defects, was repeated in HSE06 in a cell about twice as large, at one k-point. In gaps over 2 eV the levels moved by 0.3% of the gap on average, the relaxation energies by 1.5% of their mean and the barriers by 5% of theirs. In narrower gaps those were 1.3%, 7% and 27%, the last mostly in a few cases. Cross-sections typically moved under twofold, but at worst by over 10⁵ (in Ge). By the later, fuller set of those repeats, about one in nine distances between the minima, and one in seven Huang–Rhys factors, moved by 10% or more. Searching 26 crossings in all coordinates changed their barriers by about 20% of their mean, and lowered 5 by over 0.1 eV. In a small cell, VASP's HSE06 repeated 172 sums of the two relaxation energies to 0.3% of their mean in the wider gaps, and to 0.5% in the narrower. In one more it ended in another electronic state, and was 55% higher. A barrier that rests on an extended curve is rough. Searching 61 defects again, with three times the random moves, found a lower state at 7 of their 183 stable charges (4%).", "definitions": "Q is the mass-weighted distance along the straight line from the higher charge's minimum (x = 0) to the lower's (x = 1). A charge's relaxation energy is its energy at the other's structure above its own minimum. Its phonon energy is from the cell's curvature along Q about that minimum, and its Huang–Rhys factor counts the phonons in its relaxation. A barrier on the curves is the least classical energy at which the two states meet, with the carrier at its band's edge. Tunnelling or a crossing off the line can make a real activation energy far lower, and a repulsive centre's field adds to it. Marcus's is (released − λ)²/4λ, for the mean relaxation energy λ, where the two are within twofold. A capture is inverted if it releases more than the final charge's relaxation energy. Light's energies are vertical ones, between the level and that band's edge. They're given where they lie in the gap and both charges keep the carrier on the defect, and don't show that it glows. A width is at half height, for a Gaussian. It takes one vibration along the line for all those in the cell, and so is narrower than they would give wherever soft and stiff ones both take part. A cross-section is for direct capture by many phonons alone, into one final structure, and is the coefficient over √(3kT/m), with the density-of-states mass. It leaves out capture through excited or hydrogen-like states, other vibrations, Auger capture and light, so a real one can be far larger. The carrier is taken to be in its band, though many oxides trap holes by themselves. A host's atom between the sites, with an empty site beside it, has sometimes just swung aside by about 1 Å, with its bonds whole. A small v is a vacancy.", "notes_with_values_in_HSE06_unless_they_name_another_method": ["In this host HSE06 traps a hole with no defect, about 0.11 eV from its band's edge. So a defect binds one only by as much as its level is deeper than that.", "Some of these results are doubtful; see the notes after them."], "band_gap_eV": {"HSE06": 5.72, "DD-r²SCAN": 6.58, "HISS": 6.58, "r²SCAN": 4.59}, "level_above_valence_band_eV": {"HSE06": 4.78, "DD-r²SCAN": 5.45, "HISS": 5.59, "r²SCAN": 4.08}, "distance_between_the_minima_u½Å": {"HSE06": 1.97, "DD-r²SCAN": 1.98, "HISS": 2.0, "r²SCAN": 1.85}, "longest_move_of_an_atom_Å": {"HSE06": 0.15, "DD-r²SCAN": 0.14, "HISS": 0.14, "r²SCAN": 0.14}, "part_of_each_relaxation_energy_from_ions_beyond_the_cell_eV": 0.28, "states": [{"charge": 0, "net_spin_μB": 1, "structure_in_HSE06": "One Ta lies on a 7-fold site of Hf, with 7 O at 1.97 to 2.23 Å. One Si lies 0.61 Å from a 7-fold site of Hf, with 3 O at 1.67 to 1.69 Å. Those two atoms are 4.00 Å apart.", "relaxation_energy_eV": {"HSE06": 1.18, "DD-r²SCAN": 1.24, "HISS": 1.32, "r²SCAN": 1.01}, "phonon_energy_meV": {"HSE06": 45, "DD-r²SCAN": 46, "HISS": 48, "r²SCAN": 43}, "Huang_Rhys_factor": {"HSE06": 23.0, "DD-r²SCAN": 24.0, "HISS": 25.0, "r²SCAN": 20.0}}, {"charge": -1, "net_spin_μB": 0, "structure_in_HSE06": "One Ta lies on a 7-fold site of Hf, with 7 O at 1.96 to 2.24 Å. One Si lies 0.49 Å from a 7-fold site of Hf, with 3 O at 1.76 to 1.81 Å. Those two atoms are 3.89 Å apart.", "relaxation_energy_eV": {"HSE06": 0.96, "DD-r²SCAN": 1.01, "HISS": 1.11, "r²SCAN": 0.77}, "phonon_energy_meV": {"HSE06": 40, "DD-r²SCAN": 41, "HISS": 43, "r²SCAN": 37}, "Huang_Rhys_factor": {"HSE06": 20.0, "DD-r²SCAN": 21.0, "HISS": 23.0, "r²SCAN": 17.0}}], "electron_capture": {"reaction": "Si_Hf–Ta_Hf(0) + e⁻ → Si_Hf–Ta_Hf(-1)", "centre": "neutral", "energy_released_eV": {"HSE06": 0.94, "DD-r²SCAN": 1.13, "HISS": 0.98, "r²SCAN": 0.5}, "barrier_on_the_curves_eV": {"HSE06": 0.0, "DD-r²SCAN": 0.01, "HISS": 0.0, "r²SCAN": 0.03}, "Marcus's_barrier_eV": {"HSE06": 0.0, "DD-r²SCAN": 0.0, "HISS": 0.01, "r²SCAN": 0.04}, "emitted_light_eV": {"DD-r²SCAN": 0.12}, "absorbed_light_that_frees_the_carrier_eV": {"HSE06": 2.12, "DD-r²SCAN": 2.37, "HISS": 2.3, "r²SCAN": 1.51}, "doubts_on_the_cross_section": "A value over 2.7e-14 cm² passes what s-wave scattering allows at 300 K, so it only shows that the capture is very fast.", "direct_multiphonon_cross_section_at_300_K_cm²": {"HSE06": 4.8e-14, "DD-r²SCAN": 4.5e-14, "HISS": 3.9e-14, "r²SCAN": 1.7e-14}, "its_range_among_the_hybrids_in_decades": 0.1, "in_HSE06": {"coupling_eV_per_u½Å": 0.065, "coupling_taken_at": "Si_Hf–Ta_Hf(-1)", "Sommerfeld_factor_at_300_K": 1.0, "coefficient_at_300_K_cm³_per_s": 4.5e-07, "cross_section_cm²": {"150 K": 7.4e-14, "450 K": 3.5e-14}, "its_activation_energy_near_300_K_eV": -0.02}}, "hole_capture": {"reaction": "Si_Hf–Ta_Hf(-1) + h⁺ → Si_Hf–Ta_Hf(0)", "centre": "attractive", "energy_released_eV": {"HSE06": 4.78, "DD-r²SCAN": 5.45, "HISS": 5.59, "r²SCAN": 4.08}, "barrier_on_the_curves_eV": {"HSE06": "over 2.5", "DD-r²SCAN": "over 2.5", "HISS": "over 2.5"}, "Marcus's_barrier_eV": {"HSE06": "over 2.5", "DD-r²SCAN": "over 2.5", "HISS": "over 2.5", "r²SCAN": "over 2.5"}, "emitted_light_eV": {"HSE06": 3.6, "DD-r²SCAN": 4.21, "HISS": 4.27, "r²SCAN": 3.08}, "its_width_at_0_K_eV": {"HSE06": 0.6, "DD-r²SCAN": 0.61, "HISS": 0.64, "r²SCAN": 0.56}, "absorbed_light_that_frees_the_carrier_eV": {"DD-r²SCAN": 6.46}, "doubts_on_the_cross_section": "In HSE06 the capture releases over three times its relaxation energy, where one vibration gives far too little, and other routes usually take over. An attractive centre often captures much faster through its hydrogen-like states.", "direct_multiphonon_cross_section_at_300_K_cm²": {"HSE06": "under 1e-24", "DD-r²SCAN": "under 1e-24", "HISS": "under 1e-24", "r²SCAN": "under 1e-24"}, "in_HSE06": {"coupling_eV_per_u½Å": 0.012, "coupling_taken_at": "Si_Hf–Ta_Hf(-1)", "Sommerfeld_factor_at_300_K": 15.0}}, "agreement_between_methods": {"the_level_lies": {"in the gap's upper half": "HSE06, DD-r²SCAN, HISS and r²SCAN"}, "the_lower_barrier_on_the_curves_is": {"the electron's": "HSE06, DD-r²SCAN, HISS and r²SCAN"}, "the_electron's_capture_is": {"not inverted": "HSE06, HISS and r²SCAN", "inverted": "DD-r²SCAN"}, "the_hole's_capture_is": {"inverted": "HSE06, DD-r²SCAN, HISS and r²SCAN"}, "range_of_λ_among_the_hybrids_as_percent_of_its_mean": 13}, "atoms_in_HSE06": {"orbital_that_takes_the_carrier": "By Löwdin's projections at x = 0.5 and one k-point, which can make like atoms differ, it has 60% on Si1 (mostly s) and 5% on Ta1 (mostly d), and 3% on the half of the atoms that is furthest from the defect.", "bonds_and_near_distances_that_change_most_Å_from_0_to_-1": ["O3–Si1 1.690 → 1.812", "O2–Si1 1.668 → 1.766", "O1–Si1 1.667 → 1.756", "Hf3–O1 2.129 → 2.055", "Hf1–O2 2.179 → 2.105", "Hf2–O3 2.128 → 2.081"], "columns": "atom | place at x = 0, in Å from the defect's middle | move to x = 1, in Å | moments at x = 0 and 1, in μB | Bader charges likewise", "nearest_atoms": ["Ta1 | -1.16 -0.31 -1.60 | -0.01 0.00 -0.02 | 0.02 0.00 | 3.09 3.06", "Si1 | 1.16 0.31 1.60 | -0.09 -0.04 -0.09 | 0.56 0.00 | 2.52 1.88", "O1 | 1.76 1.59 0.71 | 0.06 0.05 -0.02 | 0.06 0.00 | -1.55 -1.52", "O2 | 2.38 -0.83 1.67 | 0.10 0.04 -0.01 | 0.06 0.00 | -1.53 -1.51", "O3 | 1.40 0.83 3.19 | 0.01 0.03 0.00 | 0.04 0.00 | -1.53 -1.50", "O4 | -2.41 -1.66 -0.93 | -0.06 0.04 0.02 | 0.01 0.00 | -1.32 -1.32", "O5 | -0.67 1.21 -0.42 | -0.03 0.01 -0.04 | 0.02 0.00 | -1.32 -1.32", "O6 | -2.85 0.77 -1.90 | -0.02 0.00 -0.02 | 0.00 0.00 | -1.33 -1.33", "O7 | -0.15 -1.36 -0.18 | -0.06 -0.05 -0.08 | 0.04 0.00 | -1.33 -1.31", "O8 | -1.90 -0.94 -3.45 | -0.01 -0.01 0.00 | 0.00 0.00 | -1.34 -1.34", "O9 | 0.36 -1.36 -2.61 | 0.02 0.01 -0.03 | 0.00 0.00 | -1.38 -1.38", "O10 | -0.12 1.21 -2.87 | 0.01 0.00 -0.01 | 0.00 0.00 | -1.39 -1.39", "O11 | -1.07 1.37 2.51 | -0.11 0.06 0.08 | 0.04 0.00 | -1.38 -1.37", "O12 | -0.57 -1.50 2.66 | -0.09 -0.06 0.04 | 0.03 0.00 | -1.36 -1.36", "Hf1 | 3.14 -0.31 3.64 | -0.04 0.02 -0.03 | 0.01 0.00 | 2.76 2.75", "Hf2 | 0.12 2.32 4.02 | 0.02 -0.03 -0.01 | 0.01 0.00 | 2.78 2.76", "Hf3 | 3.52 2.75 0.97 | 0.00 0.00 0.00 | 0.01 0.00 | 2.77 2.76"]}, "curves_in_HSE06": {"columns": "x | Q in u½Å | the cell's energy in eV above its own minimum, of Si_Hf–Ta_Hf(0) | of Si_Hf–Ta_Hf(-1). Brackets mark a point that the curve leaves out, as one charge's electrons are changing their state there or before it, and a dash one that wasn't obtained.", "points": ["-1.71 | -3.37 | 2.467 | –", "-1.22 | -2.40 | 1.377 | (2.647)", "-0.79 | -1.56 | 0.598 | (1.891)", "-0.39 | -0.76 | 0.143 | 1.223", "0.00 | 0.00 | 0.000 | 0.677", "0.25 | 0.49 | 0.058 | 0.395", "0.50 | 0.98 | 0.231 | 0.181", "0.75 | 1.47 | 0.514 | 0.046", "1.00 | 1.97 | 0.900 | 0.000", "1.44 | 2.83 | 1.812 | 0.145", "1.89 | 3.71 | 3.026 | 0.598", "2.36 | 4.65 | 4.559 | 1.391", "2.88 | 5.65 | 6.455 | 2.586"]}, "host_crystal": {"primitive_cell_Å": ["5.1136 0.0000 -0.0068", "0.0000 5.1816 0.0000", "-0.8647 0.0000 5.2237"], "supercell_matrix": [[-1, 2, -1], [1, 2, 1], [2, -1, -1]], "nearest_image_Å": 12.4, "means_over_directions_in_r²SCAN": {"optical_permittivity": 4.55, "static_permittivity": 17.6, "mean_longitudinal_optical_phonon_meV": 83}, "masses_of_one_band_and_valley_in_HSE06": {"electron": {"density_of_states": 1.6, "harmonic_mean": 1.3}, "hole": {"density_of_states": 3.1, "harmonic_mean": 2.7}}}, "notes_on_the_results": {"notes_with_values_in_HSE06_unless_they_name_another_method": ["At the other charge's structure Si_Hf–Ta_Hf(-1) has a lower electronic state than the one whose values are given: by 0.05 eV in HSE06 (net spin 0 μB), 0.24 eV in DD-r²SCAN (net spin 0 μB) and 0.29 eV in HISS (net spin 0 μB)."]}, "run_times": ["HSE06 relaxation and search for lower electronic states in our DFT code, 3 runs (144 atoms): 31 to 42 s each on one H100.", "HSE06 in our DFT code: both charges' relaxations, the points of both curves, and the searches for lower electronic states (144 atoms): 267 s on one H100.", "HSE06 relaxation of the perfect supercell, and band edges in the primitive cell, in our DFT code (144 atoms): 19 s on one H200.", "HSE06 electron–phonon couplings with the band edges in our DFT code (144 atoms): 75 s on one H100.", "DD-r²SCAN in our DFT code: both charges' relaxations, the points of both curves, and the searches for lower electronic states (144 atoms): 364 s on one H100.", "DD-r²SCAN relaxation of the perfect supercell, and band edges in the primitive cell, in our DFT code (144 atoms): 17 s on one H200.", "HISS in our DFT code: both charges' relaxations, the points of both curves, and the searches for lower electronic states (144 atoms): 324 s on one H100.", "HISS relaxation of the perfect supercell, and band edges in the primitive cell, in our DFT code (144 atoms): 49 s on one H200.", "r²SCAN in our DFT code: both charges' relaxations, the points of both curves, and the searches for lower electronic states (144 atoms): 1,545 s on 32 vCPUs (AMD EPYC 9755).", "r²SCAN relaxation of the perfect supercell, and band edges in the primitive cell, in our DFT code (144 atoms): 20 s on 32 vCPUs (AMD EPYC)."]}